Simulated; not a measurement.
{"material": "a (111) superlattice of rock-salt MgO and ZnO, with 2 and 2 planes of cations in turn, stress-free", "wanted": "its permittivity, soft modes and gap, as a capacitor's dielectric", "series": ["a (111) superlattice of rock-salt MgO and another oxide, with 2 and 2 planes of cations in turn, stress-free: that oxide changes", "a (hkl) superlattice of rock-salt MgO and ZnO, with 2 and 2 planes of cations in turn, stress-free: the layers' plane changes", "a (111) superlattice of rock-salt MgO and ZnO, stress-free: the number of planes of each changes"], "method": "Plane-wave PAW DFT in VASP 6.6.1 (a patched build, r10), at 0 K and without spin, in a neutral periodic cell, Mg₈Zn₈O₁₆. It has a cutoff of 600 eV, mostly the GW potentials, a correction for Pulay stress, and 16 k-points, moved a quarter of a step off Γ. The learned potential PET-MAD searched for distortions from 34 shaken starts, and PBEsol relaxed its lowest minimum. Each functional relaxed the atoms and the lattice itself, and went on downhill wherever a vibration at Γ was unstable, alone or with a strain, whose stiffness was taken from the learned potential. So only distortions with this cell's period were tried. Force constants are by central differences: along all 93 directions in PBEsol, and along the soft and polar ones (9 in r²SCAN+rVV10 and 9 in the LDA) in the others, with PBEsol's between the rest. Optical permittivities and Born charges are by perturbation theory, which VASP doesn't have for meta-GGAs. So each permittivity that is labelled r²SCAN+rVV10 has that functional's structure and forces, but PBEsol's optical part and Born charges on that structure. For fields of 1 MV/cm, the atoms are relaxed at fixed strain under the field's forces on their zero-field Born charges, with the symmetry that the field leaves. Gaps are on a finer mesh through Γ. A hybrid's is for the r²SCAN+rVV10 structure, as PBEsol's gap there plus the hybrid's change from it on a coarse mesh. The dielectric-dependent hybrid is PBE0 with its share of exact exchange set to 1 over PBEsol's mean optical permittivity there. In r²SCAN+rVV10 the force on an atom of Zn has a numerical ripple as it crosses the real-space grid. That was measured by sliding the whole crystal rigidly, at one k-point, and taken off the force constants, though some of it remains in the structure and in the values in a field. ", "definitions": "Permittivities are relative and at fixed strain, for one domain with classical ions at 0 K, and have no part from moving walls, hopping defects or carriers. a, b and c are the conventional axes of the ideal rock-salt structure, as this cell deforms them. Where it shears them, values along a, b and c are along the three perpendicular directions that lie nearest to them. A mean is a third of the trace. A numerical range is for every force constant being 0.1 eV/Å² stiffer or softer, and a permittivity is given as over a value where a direction that carries a dipole is too flat to resolve. The permittivity between two fields is the change in electric displacement over the change in field, each applied to the relaxed cell. An axis's soft mode is the lowest transverse vibration that gives at least a tenth of the ions' permittivity along it, or else the one that gives most. Where several give about a tenth, a slight change in the forces can change which that is. A negative frequency is an imaginary one. A polar distortion is one that allows a polarisation which the ions on their ideal sites wouldn't, and may be only a dopant's off-centring. Shifts are from the nearest ideal sites, less the anions' mean shift. Their polarisation has no part from the electrons, and includes that of the atoms that move around a dopant or vacancy, which isn't ferroelectricity. Space groups hold within 0.012 Å, and coordinations are Hoppe's effective ones. A cell's framework is the bonds of the cations on Mg's sites, up to 1.3 times each one's mean length. The cell counts as its phase while it keeps most of the ideal framework's bonds, gains few others, and keeps roughly its shape, so it may be tilted, distorted, or rebuilt around a dopant.", "known_errors": ["Against measurements, where the first method is judged by marks that were set beforehand. In these checks alone, a cell with any polar distortion counts as having a 1/ε of 0, since none of the measured crystals is ferroelectric.", "1/ε of rock-salt oxides at room temperature, in r²SCAN+rVV10, PBEsol and the LDA: 4 values are off by a mean 20%, 32% and 29%, or with signs −18%, −32% and −27% (mark 20%). That passes.", "1/ε between undoped oxides or their axes, in r²SCAN+rVV10, PBEsol and the LDA: 20 changes are off by 23%, 24% and 26% of their mean size (mark 50%); the sign is right in 20, 20 and 20 of 20 (mark 80%). That passes. Scored again afterwards, with each polar cell's own permittivity: 20 changes are off by 24%, 26% and 26% of their mean size; the sign is right in 20, 19 and 20 of 20.", "The permittivity in a field has no check against measurements for such oxides.", "Undoped oxides' soft modes at room temperature, in r²SCAN+rVV10, PBEsol and the LDA: 11 values are off by a mean 17%, 27% and 15%, or with signs −14%, −27% and −9% (mark 15%). That misses.", "Undoped oxides' lattice constants at room temperature, in r²SCAN+rVV10, PBEsol and the LDA: 12 values are off by a mean 0.2%, 0.3% and 1.2%, or with signs −0.2%, −0.3% and −1.2% (mark 0.5%). That passes.", "Undoped oxides' optical permittivity, which for the first method is PBEsol's on its structure, in r²SCAN+rVV10, PBEsol and the LDA: 7 values are off by a mean 15%, 16% and 15%, or with signs 15%, 16% and 15% (mark 10%). That misses.", "Undoped oxides' gaps, mostly optical ones, in HSE06, the dielectric-dependent hybrid, r²SCAN+rVV10, PBEsol and the LDA: 18 values are off by a mean 8%, 6%, 29%, 42% and 40%, or with signs −2.6%, 3.0%, −29%, −42% and −40% (mark 10%); 11 changes are off by 38%, 20%, 38%, 48% and 43% of their mean size (mark 50%); the sign is right in 10, 11, 10, 9 and 10 of 11 (mark 80%). That passes.", "No superlattice has a check against measurements.", "Measured films of about Mg₁₃Be₃O₁₆ have a permittivity of 18 (Lee and others), nearly twice MgO's, which this method misses: r²SCAN+rVV10 gives about 9.6, against MgO's 9.5.", "A finer k-mesh moved a soft mode's force constant by up to 0.1 eV/Å² in rutile, anatase and SrTiO₃, which is about 3% of a permittivity of 100, and 30% of one of 1,000. Equivalent axes can differ by as much. Four cases were repeated whole on finer meshes, which moved their gaps by under 1%.", "In the first 63 repeats in Quantum ESPRESSO, with other potentials, PBEsol's 1/ε differed by a median 3%. Soft crystals differed more: KTaO₃'s permittivity was about 330 here and 2,500 there, and BaO's 109 and 75.", "The learned potential slightly favours polar forms. Of the first 135 cells that were searched again from another seed, two ended lower, by 1 and 4 meV per formula unit. "], "static_permittivity_normal_to_the_layers": {"r²SCAN+rVV10": 13.4, "PBEsol": 14.7, "LDA": 13.6}, "static_permittivity_along_a_b_c": {"r²SCAN+rVV10": [14.8, 14.8, 14.8], "PBEsol": [16.6, 16.6, 16.6], "LDA": [15.4, 15.4, 15.4]}, "mean_static_permittivity": {"r²SCAN+rVV10": 14.8, "PBEsol": 16.6, "LDA": 15.4}, "principal_static_permittivities": {"r²SCAN+rVV10": [13.4, 15.5, 15.5], "PBEsol": [14.7, 17.6, 17.6], "LDA": [13.6, 16.3, 16.3]}, "optical_permittivity_along_a_b_c": {"PBEsol on the r²SCAN+rVV10 structure": [4.08, 4.08, 4.08], "PBEsol": [4.11, 4.11, 4.11], "LDA": [3.99, 3.99, 3.99]}, "normal to the layers": {"static_permittivity's_numerical_range": {"r²SCAN+rVV10": [13.3, 13.5], "PBEsol": [14.6, 14.8], "LDA": [13.5, 13.7]}, "permittivity_between_fields_of_±1_MV_per_cm": {"r²SCAN+rVV10": 13.3, "PBEsol": 14.7, "LDA": 13.6}, "polarisation_gained_in_each_field_uC_per_cm2": {"r²SCAN+rVV10": [1.09, 1.09], "PBEsol": [1.21, 1.21], "LDA": [1.12, 1.12]}, "energy_stored_in_each_field_J_per_cm3": {"r²SCAN+rVV10": [0.54, 0.54], "PBEsol": [0.6, 0.6], "LDA": [0.56, 0.56]}}, "soft_mode_along_a_b_c_per_cm": {"r²SCAN+rVV10": [254, 254, 254], "PBEsol": [225, 225, 225], "LDA": [239, 239, 239]}, "its_share_of_the_ions'_permittivity": {"r²SCAN+rVV10": [0.27, 0.27, 0.27], "PBEsol": [0.3, 0.3, 0.3], "LDA": [0.3, 0.3, 0.3]}, "the_cell's_lowest_and_highest_optical_vibration_per_cm": {"PBEsol": [110, 614]}, "gap_eV": {"r²SCAN+rVV10": 2.99, "PBEsol": 2.23, "LDA": 2.5, "HSE06": 4.17, "dielectric-dependent hybrid": 4.86}, "dielectric-dependent_hybrid's_share_of_exact_exchange": 0.245, "space_group": {"r²SCAN+rVV10": "R-3m", "PBEsol": "R-3m", "LDA": "R-3m"}, "a_b_c_A": {"r²SCAN+rVV10": [4.224, 4.224, 4.224], "PBEsol": [4.239, 4.239, 4.239], "LDA": [4.19, 4.19, 4.19]}, "angles_deg": {"r²SCAN+rVV10": [90.0, 90.0, 90.0], "PBEsol": [90.1, 90.1, 90.1], "LDA": [90.1, 90.1, 90.1]}, "volume_per_formula_unit_A3": {"r²SCAN+rVV10": 18.84, "PBEsol": 19.05, "LDA": 18.39}, "mean_polar_shift_of_Mg_along_a_b_c_A": {"r²SCAN+rVV10": [0.0, 0.0, 0.0], "PBEsol": [0.0, 0.0, 0.0], "LDA": [0.0, 0.0, 0.0]}, "what_explains_them_in_r²SCAN+rVV10": {"by_element": {"Mg": {"mean_bond_A": 2.096, "shortest_bond_A": 2.089, "coordination": 6.0, "largest_shift_A": 0.01, "mean_PBEsol_born_charge_along_a_b_c_e": [2.12, 2.12, 2.12]}, "Zn": {"mean_bond_A": 2.128, "shortest_bond_A": 2.123, "coordination": 6.0, "largest_shift_A": 0.02, "mean_PBEsol_born_charge_along_a_b_c_e": [2.2, 2.2, 2.2]}, "O": {"largest_shift_A": 0.05, "mean_PBEsol_born_charge_along_a_b_c_e": [-2.16, -2.16, -2.16]}}, "framework's_bonds": {"ideal": 96, "lost": 0, "new": 0}, "valence_edge": {"over_the_mean_potential_at_the_oxygen_cores_eV": 122.33, "elements'_shares": {"O": 0.73, "Zn": 0.27}}, "conduction_edge": {"over_the_mean_potential_at_the_oxygen_cores_eV": 125.32, "elements'_shares": {"O": 0.46, "Zn": 0.46, "Mg": 0.09}}}, "changes": {"from": "rock-salt MgO, stress-free", "1000 over the mean static permittivity": {"r²SCAN+rVV10": -38.2, "PBEsol": -38.9, "LDA": -41.3, "methods_agree_on_the_sign": "yes"}, "the gap, in eV": {"r²SCAN+rVV10": -2.76, "PBEsol": -2.42, "LDA": -2.54, "HSE06": -2.49, "dielectric-dependent hybrid": -3.25, "methods_agree_on_the_sign": "yes"}}, "r²SCAN+rVV10_structure": {"cell_A": [[4.225, 0.0, -4.225], [4.225, -4.225, 0.0], [-8.445, -4.22, -4.22]], "fractional_positions": {"Mg": "0.2505 0.7505 0.7514; 0.7505 0.2505 0.7514; 0.2505 0.2505 0.7514; 0.7505 0.7505 0.7514; 0.9995 0.4995 0.9986; 0.4995 0.9995 0.9986; 0.9995 0.9995 0.9986; 0.4995 0.4995 0.9986", "Zn": "0.0007 0.0007 0.5020; 0.0007 0.5007 0.5020; 0.5007 0.0007 0.5020; 0.5007 0.5007 0.5020; 0.2493 0.2493 0.2480; 0.2493 0.7493 0.2480; 0.7493 0.2493 0.2480; 0.7493 0.7493 0.2480", "O": "0.1250 0.1250 0.8750; 0.6250 0.6250 0.8750; 0.1250 0.6250 0.8750; 0.6250 0.1250 0.8750; 0.1250 0.1250 0.3750; 0.3768 0.3768 0.6305; 0.8768 0.8768 0.6305; 0.3768 0.8768 0.6305; 0.8768 0.3768 0.6305; 0.3732 0.3732 0.1195; 0.6250 0.6250 0.3750; 0.6250 0.1250 0.3750; 0.1250 0.6250 0.3750; 0.8732 0.8732 0.1195; 0.8732 0.3732 0.1195; 0.3732 0.8732 0.1195"}}, "run_times": ["a search with the learned potential PET-MAD, 3 runs (8 to 32 atoms): 26 to 76 s each on 16 vCPUs (AMD EPYC).", "PBEsol relaxation in VASP, 2 runs (32 atoms): 152 to 158 s each on 32 vCPUs (AMD EPYC).", "PBEsol forces on displaced atoms in VASP (32 atoms): 473 s on 32 vCPUs (Intel Xeon).", "r²SCAN+rVV10 relaxation in VASP (32 atoms): 1,035 s on 32 vCPUs (AMD EPYC).", "PBEsol permittivity and Born charges by perturbation theory in VASP, 2 runs (32 atoms): 622 to 662 s each on 32 vCPUs (AMD EPYC).", "r²SCAN+rVV10 forces on displaced atoms in VASP, 2 runs (32 atoms): 623 to 672 s each on 32 vCPUs (AMD EPYC, Intel Xeon).", "r²SCAN+rVV10 forces on a crystal that slides across the grid in VASP, 2 runs (32 atoms): 208 to 222 s each on 16 vCPUs (AMD EPYC, Intel Xeon).", "r²SCAN+rVV10 relaxation under constant forces in VASP (32 atoms): 572 s on 32 vCPUs (Intel Xeon).", "r²SCAN+rVV10 levels on a fine mesh in VASP (32 atoms): 171 s on 32 vCPUs (AMD EPYC).", "PBEsol relaxation under constant forces in VASP (32 atoms): 109 s on 32 vCPUs (Intel Xeon).", "PBEsol levels on a fine mesh in VASP, 2 runs (32 atoms): 123 to 134 s each on 32 vCPUs (AMD EPYC).", "LDA relaxation in VASP (32 atoms): 397 s on 32 vCPUs (AMD EPYC).", "LDA forces on displaced atoms in VASP (32 atoms): 389 s on 32 vCPUs (AMD EPYC).", "LDA permittivity and Born charges by perturbation theory in VASP (32 atoms): 502 s on 32 vCPUs (Intel Xeon).", "LDA relaxation under constant forces in VASP (32 atoms): 233 s on 32 vCPUs (AMD EPYC).", "LDA levels on a fine mesh in VASP (32 atoms): 76 s on 32 vCPUs (Intel Xeon).", "HSE06 single point in VASP, 3 runs (8 to 32 atoms): 93 to 308 s each on 32 vCPUs (AMD EPYC, Intel Xeon).", "dielectric-dependent hybrid single point in VASP (32 atoms): 391 s on 32 vCPUs (AMD EPYC).", "PBEsol relaxation in VASP, 4 runs (8 to 16 atoms): 9 to 29 s each on 16 vCPUs (AMD EPYC, Intel Xeon).", "PBEsol forces on displaced atoms in VASP (16 atoms): 86 s on 16 vCPUs (AMD EPYC).", "r²SCAN+rVV10 relaxation in VASP, 2 runs (8 to 16 atoms): 81 to 439 s each on 16 vCPUs (AMD EPYC, Intel Xeon).", "PBEsol permittivity and Born charges by perturbation theory in VASP (16 atoms): 111 s on 16 vCPUs (Intel Xeon).", "r²SCAN+rVV10 forces on displaced atoms in VASP (16 atoms): 383 s on 16 vCPUs (AMD EPYC).", "LDA relaxation in VASP, 2 runs (8 to 16 atoms): 22 to 36 s each on 16 vCPUs (AMD EPYC, Intel Xeon).", "LDA forces on displaced atoms in VASP (16 atoms): 42 s on 16 vCPUs (AMD EPYC).", "PBEsol levels on a fine mesh in VASP, 2 runs (8 to 16 atoms): 38 to 85 s each on 16 vCPUs (AMD EPYC, Intel Xeon)."]}